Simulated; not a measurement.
{"fragment": "CH3C(CH3)C(CH3)CH3", "formula": "C6H12", "face": "Ru(10-15)", "about": "Part of a network of reactions for the thermal atomic layer deposition of Ru on itself. The slab was cut from the crystal at rev-vdW-DF2's lattice (a = 2.711, c = 4.276 Å), and is 7.2 Å thick, with its lowest 50% of atoms held. It has narrow (0001) terraces, between steps of both close-packed sorts. In rev-vdW-DF2's tests of this slab with Cl, CO and an adatom, a finer k-mesh than the energies' moved an energy of adsorption by up to 0.01 eV (0.6%), a wider cell (where the site was the same) by 0.01 eV (0.6%), and more held layers by 0.13 eV (7.0%), where the percentages are of those energies' mean size.", "method": "Plane-wave PAW DFT. rev-vdW-DF2 made the structures and vibrations, from starts that learned potentials proposed, and r²SCAN+rVV10, optB88-vdW and RPBE are single points on those structures. optB88-vdW is close kin to rev-vdW-DF2, so their agreement shows little, and RPBE has no dispersion, so it binds large fragments too weakly. A star marks what is adsorbed. Each fragment is alone in its cell on a clean face, where a film that grows is crowded and rough. Energies are electronic, with no zero-point energy unless they say so. The slab is Ru80, with its lowest 40 atoms held, in a cell of 1.35 nm² by 25 Å, with a dipole correction. Its k-mesh is 2×2 shifted for structures and 3×3 for energies, which are extrapolated from a Gaussian smearing of 0.2 eV. Each energy had a search for lower electronic states. rev-vdW-DF2's also tested for a magnet, and the other methods have spin only where it found one. Free molecules and solids were relaxed in rev-vdW-DF2 too, in cells and meshes of their own, and each method has one cutoff for them and the slab. Atoms count as bonded within 1.22 times the sum of their covalent radii plus 0.1 Å, and hollows of different stacking aren't told apart. Wavenumbers are with the slab held still, so by the reduced mass the stretch of a bond to one of its atoms is too low, by up to about half where that atom is much the lighter.", "search": "The learned potential PET-MAD relaxed 112 starts, which were made by docking it at random sites. It then tried 96 changes to the lowest. Another learned potential relaxed 144 more starts. DFT relaxed 5 of the proposed structures.", "known_errors": ["Against 9 binding energies of H, O and small molecules on Ru, Rh and Ir, derived from measurements, the mean absolute error was 0.33 eV (29% of the mean size) in rev-vdW-DF2, 0.49 (43%) in r²SCAN+rVV10, 0.33 (29%) in optB88-vdW and 0.29 (25%) in RPBE. In rev-vdW-DF2, all of them were too strong. RPBE's error is mostly that of NH₃ and two alkanes, which it binds too weakly or not at all. In rev-vdW-DF2, 7 differences between them of over 0.2 eV (0.61 on average) were 25% off, and 100% had the right sign. So rev-vdW-DF2 missed our pass mark (0.2 eV and 25%, with differences under 50% off and 85% right in sign). Trends between faces are barely tested. No measured case had a halogen, a precursor or a large ligand, or was on Mo or a compound.", "A random 75 early fragments were searched again, about three times as hard and from another seed. In rev-vdW-DF2 that found a state over 0.1 eV lower (3% of a mean formation energy) in 6 of them, by at most 0.8 eV. The larger ones among them had had about 50 to 65 starts on PET-MAD, where later ones have 112."], "adsorption_energy_eV": {"reaction": "CH3C(CH3)C(CH3)CH3(g) → CH3C(CH3)C(CH3)CH3*", "rev-vdW-DF2": -1.94, "r²SCAN+rVV10": -2.31, "optB88-vdW": -1.93, "RPBE": -0.36, "range": "1.95 eV, 119% of their mean size (0.38 eV without RPBE)", "signs": "agree"}, "formation_energy_eV": {"reaction": "6 CH4(g) → CH3C(CH3)C(CH3)CH3* + 6 H2(g)", "rev-vdW-DF2": 2.54, "r²SCAN+rVV10": 2.74, "optB88-vdW": 2.54, "RPBE": 4.88, "range": "2.34 eV, 74% of their mean size (0.20 eV without RPBE)", "signs": "agree"}, "desorption": {"about": "Whole, by detailed balance with an ideal gas, assuming that every collision sticks with no barrier, on 15 sites a nm². It may react sooner. The adsorbate's atoms vibrate harmonically on a rigid slab, with imaginary modes and those under 50 cm⁻¹ raised to that, which understates the entropy of what is loosely bound.", "°C": [200, 300, 400], "rev-vdW-DF2_zero_point_change_on_adsorbing_eV": -0.04, "free_energy_of_adsorption_at_10_Pa_eV": {"rev-vdW-DF2": [-0.59, -0.3, -0.01], "r²SCAN+rVV10": [-0.96, -0.67, -0.38], "optB88-vdW": [-0.57, -0.28, 0.0]}, "log10_rate_constant_per_s": {"rev-vdW-DF2": [-2.3, 1.3, 3.8], "r²SCAN+rVV10": [-6.3, -2.0, 1.0], "optB88-vdW": [-2.2, 1.4, 3.9], "range": [4.1, 3.4, 2.9]}, "unbound_at_this_structure_or_too_weakly_bound_for_a_rate_in": ["RPBE"]}, "in_rev-vdW-DF2": {"bonded": "C to 1 Ru (×2)", "bonds_to_the_slab_Å": {"C5–Ru(s)": [2.21], "C10–Ru(s)": [2.21]}, "own_bonds_Å": {"C1–C5": 1.52, "C5–C6": 1.51, "C5–C10": 1.43, "C10–C11": 1.51, "C10–C15": 1.51}, "bader_charge_e": -0.15, "bader_charges_e": {"C1": 0.02, "C5": -0.09, "C6": -0.03, "C10": -0.09, "C11": -0.05, "C15": 0.02}, "work_function_eV": {"clean": 4.87, "with_it": 4.16}, "d_band_centre_of_the_bonded_atoms_when_clean_eV": -1.32, "largest_move_of_a_slab_atom_Å": 0.07, "wavenumbers_cm-1": "49 64 72 166 171 177 191 214 224 253 278 327 360 393 417 445 520 670 844 895 910 959 961 974 1020 1024 1110 1135 1212 1307 1317 1352 1354 1373 1382 1388 1416 1419 1429 1449 1470 1493 2558 2631 2878 2879 2885 2889 2932 2960 2961 2963 3011 3022", "poses_and_their_eV_above_it_on_the_structures_mesh": [["C to 1 Ru (×2)", 0.0], ["C to 1 Ru (×2)", 0.18]], "structure_Å": "C1 0.00 0.00 2.53; H2 0.13 1.04 2.20; H3 0.87 -0.57 2.17; H4 0.03 -0.01 3.64; C5 -1.29 -0.63 2.05; C6 -1.36 -2.11 2.37; H7 -2.17 -2.66 1.82; H8 -1.63 -2.29 3.43; H9 -0.38 -2.59 2.21; C10 -2.51 0.13 1.97; C11 -2.51 1.61 2.26; H12 -1.61 2.17 1.83; H13 -2.39 1.83 3.34; H14 -3.45 2.08 1.94; C15 -3.85 -0.50 2.27; H16 -4.67 0.07 1.81; H17 -4.02 -0.50 3.37; H18 -3.95 -1.54 1.92; Ru(s) -1.78 -0.27 -0.08"}, "run_times": ["a search for a fragment's poses with the learned potential PET-MAD (98 atoms): 595 s on 16 vCPUs (AMD EPYC).", "relaxations with a learned potential, and not DFT (98 atoms): 26 s on one shared H100.", "rev-vdW-DF2 relaxation of a slab, 6 runs (80 to 98 atoms): 45 to 399 s each on 16 vCPUs (AMD EPYC, Intel Xeon).", "rev-vdW-DF2 single point on a slab, with a search for lower electronic states, 3 runs (80 to 98 atoms): 31 to 407 s each on 16 vCPUs (AMD EPYC).", "r²SCAN+rVV10 single point on a slab, with a search for lower electronic states, 2 runs (80 to 98 atoms): 170 to 691 s each on 16 vCPUs (AMD EPYC, Intel Xeon).", "optB88-vdW single point on a slab, with a search for lower electronic states, 2 runs (80 to 98 atoms): 45 to 98 s each on 16 vCPUs (AMD EPYC).", "RPBE single point on a slab, with a search for lower electronic states, 2 runs (80 to 98 atoms): 39 to 63 s each on 16 vCPUs (AMD EPYC).", "rev-vdW-DF2 force constants of an adsorbate by finite differences in the DFT code, 3 runs (98 atoms): 824 to 1,511 s each on 16 vCPUs (AMD EPYC, Intel Xeon)."]}